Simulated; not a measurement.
{"formula": "Sr6MgCu2", "space_group": "Immm", "property": "Bader charges", "method": {"name": "r²SCAN, with Bader's analysis of the density", "program": "our DFT code", "known_error": "In our tests on over 100 crystals, our DFT code's and VASP's mean charges of an element differed by 0.01 e in the median, and by about 0.3 e at most, in perchlorates, where our DFT code's match a calculation with all the electrons."}, "notes": ["Sites are numbered by element in the order of the structure's list, and are given only where an element's atoms differ by 0.05 e or more.", "A Bader charge is not an oxidation state: in a salt it's usually smaller, and in an alloy it also counts how the atoms share the space.", "Our own script averages the atoms' charges, and gives any maximum of the density on a bond between two like atoms of a non-metal or metalloid to those atoms.", "Electrons between the atoms, as in an electride, count as an atom's unless the density has a maximum there.", "The remaining notes are on the crystal's structure and ground state.", "r²SCAN can give a metal moments that are too large, or that the real one lacks, and can choose the wrong order."], "caution": "The crystal's structure or ground state is in some doubt; see the notes after the results.", "values": {"mean_charges_e": {"Sr": 0.96, "Mg": -1.95, "Cu": -1.82}, "charges_of_unlike_sites_e": {"Sr1": 0.82, "Sr2": 0.99, "Sr3": 1.06, "Mg1": -1.53, "Mg2": -2.37, "Cu1": -1.93, "Cu2": -1.71}, "mean_basin_volumes_Å3": {"Sr": 30.8, "Mg": 67.0, "Cu": 44.9}, "electrons_outside_the_atoms_per_formula_unit": 0.15}, "structure": {"cell": {"a": 10.582, "b": 11.146, "c": 11.698}, "sites": [["Sr", "8l", 0, 0.1912, 0.2414], ["Sr", "8m", 0.3189, 0, 0.3335], ["Sr", "8n", 0.2887, 0.1785, 0], ["Mg", "2a", 0, 0, 0], ["Mg", "2c", 0.5, 0.5, 0], ["Cu", "4g", 0, 0.3143, 0], ["Cu", "4j", 0.5, 0, 0.106]], "relaxed_in": "r²SCAN", "starting_structure": "a calculated one from the Alexandria database"}, "ground_state": {"method": "r²SCAN", "program": "our DFT code", "energy_above_hull_meV_per_atom": 59, "magnetic_order": "ferromagnetic", "kind_of_order_is_decided_in_this_method": false}, "notes_on_the_results": {"notes": ["The density has maxima away from the nuclei, whose 0.15 electrons per formula unit belong to no atom.", "The remaining notes are on the crystal's structure and ground state.", "The magnetic order is undecided, since no order with opposed spins was tried."]}, "run_times": {"this_property": ["Our DFT code, r²SCAN single point with Bader charges (18 atoms, 5×5×5 k-mesh, spin-polarised): 13 min on 16 vCPUs (AMD EPYC)."]}}